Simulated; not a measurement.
{"formula": "Pr5Sn4", "space_group": "Pnma", "property": "orbital make-up of the electronic states", "method": {"name": "r²SCAN, with Löwdin's projections of the states", "program": "our DFT code", "known_error": "In our tests on 61 crystals, our DFT code and VASP agreed within 0.05 eV on a centre and 1 point on a share nine times in ten, but another choice of orbitals often changes a share by 10 to 60% of itself, and typically moves a centre by 0.1 eV, or by 0.3 for an early metal's d and 0.7 for a metal's p."}, "notes": ["Our DFT code projects the states on free atoms' orbitals, made orthogonal by Löwdin's method, and our own script averages over energy, so counts and shares are approximate.", "A shell's centre is the mean energy of the middle 80% of its filled states, over all its element's atoms, and its marks are the means around their 10% and 90% points. Its count includes its share of the bonds, so a formally empty shell has one too.", "Energies are from the Fermi level, and states are counted down to −17 eV. A shell may have gaps between its marks, so its centre is a mean and needn't be a level. Weight in a distant band can pull a mark far out, and the centre too.", "Densities of states are of both spins, and are converged to about 5%, except beside narrow peaks and in dips. Those at the Fermi level are averaged over about 0.1 eV, so beside a steep edge they take in its tail.", "The rest of the states lies in shells that aren't named, such as most elements' outer s, or in no orbital, as between the atoms. Most metals' empty p shells aren't projected on, so their neighbours' counts and shares take in part of that weight.", "The d shell of Pr is wide enough to take in part of the neighbours' states, so its weight in the filled states and at the Fermi level can be too high.", "These states are calculated without spin–orbit coupling, which would split Sn 5p.", "The remaining notes are on the crystal's structure and ground state.", "Pr is calculated as trivalent, with its 4f electrons held in the core, so their moment and levels are left out. Its PAW file is pslibrary's, regenerated with an added f projector that was set by agreement with VASP.", "The ground state's values with spin–orbit coupling are our DFT code's without it, plus the changes that VASP finds in r²SCAN, since our DFT code can't add it with our PAW files that hold 4f electrons in the core."], "caution": "The crystal's structure or ground state is in some doubt; see the notes after the results.", "structure": {"cell": {"a": 8.428, "b": 16.118, "c": 8.513}, "sites": [["Pr", "4c", 0.2137, 0.25, 0.0029], ["Pr", "8d", 0.0334, 0.1024, 0.6778], ["Pr", "8d", 0.1155, 0.6169, 0.8383], ["Sn", "4c", 0.0861, 0.25, 0.3848], ["Sn", "4c", 0.3356, 0.25, 0.6374], ["Sn", "8d", 0.2239, 0.044, 0.029]], "relaxed_in": "r²SCAN", "starting_structure": "a calculated one from the Materials Project"}, "values": {"filled_shells": {"Pr 5d": {"electrons_per_atom": 2.1, "centre_eV": -1.64, "lower_mark_eV": -5.4, "upper_mark_eV": -0.4}, "Sn 5s": {"electrons_per_atom": 1.4, "centre_eV": -6.97, "lower_mark_eV": -8.1, "upper_mark_eV": -5.6}, "Sn 5p": {"electrons_per_atom": 3.0, "centre_eV": -1.64, "lower_mark_eV": -3.0, "upper_mark_eV": -0.6}}, "states_at_the_fermi_level_per_eV_per_atom": 0.44, "mean_states_per_eV_per_atom_in_ranges_from_the_fermi_level": {"−1.5 to 0 eV": 0.89, "−0.3 to 0 eV": 0.48, "0 to 0.3 eV": 0.62, "0 to 1.5 eV": 0.65}, "shares_at_the_fermi_level_percent": {"Pr 5d": 75, "Sn 5p": 20, "Sn 5s": 1, "the rest": 4}, "states_at_the_fermi_level_per_eV_per_atom_of_its_element": {"Pr 5d": 0.59, "Sn 5s": 0.012, "Sn 5p": 0.2}}, "ground_state": {"method": "r²SCAN", "program": "our DFT code", "energy_above_hull_meV_per_atom": 3, "magnetic_order_without_4f_moments": "ferromagnetic", "kind_of_order_is_decided_in_this_method": false}, "notes_on_the_results": {"notes": ["Within 1.5 eV of the Fermi level the density of states, per eV and atom and averaged over about 0.1 eV, is highest (1.35) at −1.15 eV. It stays above half of that from −2.03 to −0.58 eV, which reaches beyond those 1.5 eV. Within 1.5 eV of the Fermi level it is lowest (0.39) at −0.10 eV.", "The remaining notes are on the crystal's structure and ground state.", "An estimate puts this formula's other structure higher. It rests on a stored DFT result in VASP's r²SCAN, shifted by a fit to the scale of our DFT code's r²SCAN. Only the shift depends on a structure that a learned potential relaxed.", "The magnetic order is undecided, since a rougher run with opposed spins, which are slight within the atomic spheres, ended near or below parallel spins and wasn't followed up. DFT often gives a metal weak moments, outside its 4f shells, that the real one lacks, so this one's may not be real. In the real crystal, ordered 4f spins can induce such weak moments, and set their order."]}, "run_times": {"this_property": ["Our DFT code, r²SCAN single point with density of states (36 atoms, 60 k-points, 256-point k-mesh for the density of states, spin-polarised): 9.8 min on 16 vCPUs (AMD EPYC)."]}}